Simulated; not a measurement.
{"formula": "MoPt", "space_group": "Pmma", "property": "relaxed structure and ground state", "method": {"name": "PBE", "program": "dft", "in_general": "The crystal is relaxed with density functional theory in a plane-wave PAW code, using PBE, a GGA functional, with spin. DFT starts from a learned potential's guess (PET-MAD or PET-OMat) where that lies near the starting structure, and from the starting structure too where the guess goes far. A few collinear magnetic orders are tried wherever a moment survives, and the relaxation keeps the starting symmetry unless such an order lowers it. All this is at 0 K, for perfectly ordered crystals, without zero-point energy, spin–orbit coupling, a Hubbard U or long-range dispersion forces."}, "values": {"volume_Å3_per_atom": 15.38, "density_g_per_cm3": 15.72, "formation_energy_eV_per_atom": -0.331, "band_gap_eV": 0.0, "magnetic_order": "none"}, "structure": {"cell": {"a": 4.501, "b": 2.75, "c": 4.97}, "sites": [["Mo", "2e", 0.25, 0, 0.1631], ["Pt", "2f", 0.25, 0.5, 0.6645]], "relaxed_in": "PBE", "starting_structure": "a calculated one from the Materials Project", "before_relaxation": {"space_group": "Pmma", "cell": {"a": 4.477, "b": 2.734, "c": 4.958}, "sites": [["Mo", "2e", 0.25, 0, 0.1618], ["Pt", "2f", 0.25, 0.5, 0.6627]]}}, "notes_on_the_results": {"notes": ["Relaxed MoPt: space group Pmma, 4 atoms in the primitive cell, 15.38 Å³ per atom, 15.72 g/cm³", "Neighbours: Mo has 4 Mo (2 at 2.75 and 2 at 2.77 Å) and 8 Pt (4 at 2.77, 2 at 2.83 and 2 at 2.85 Å) [anticuboctahedron]. Pt has 4 Pt (2 at 2.75 and 2 at 2.78 Å) and 8 Mo (4 at 2.77, 2 at 2.83 and 2 at 2.85 Å) [anticuboctahedron].", "Formation energy: −0.331 eV per atom, from bcc Mo (space group Im-3m) and fcc Pt (space group Fm-3m).", "Magnetism: no moments. No lower state came from starting with parallel or opposed spins.", "Band gap (PBE): none, so it is a metal. The density of states at the Fermi level, averaged over about 0.1 eV, is 0.85 per eV per atom."]}, "run_times": {"this_calculation": ["PBE single point, 17 runs: from 3 s (4 atoms, 144 k-points, spin-polarised) to 10 s (8 atoms, 256 k-points, spin-polarised, light settings) on 4 vCPUs (AMD EPYC), summing to 96 s.", "PBE relaxation (4 atoms, 600 k-points, 7 steps): 7 s on 4 vCPUs (AMD EPYC).", "PBE relaxation (4 atoms, 3,400 k-points, 4 steps): 11 s on 16 vCPUs (Intel Xeon).", "PBE single point with band energies (4 atoms, 672 k-points, bands at 558 k-points): 7 s on 4 vCPUs (AMD EPYC).", "Together these used 10 vCPU-minutes."]}}